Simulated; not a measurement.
{"material": "amorphous Al₈₉Ba₁₁ oxynitride with 43% N", "nominal_atomic_percent": {"Al": 40.65, "Ba": 5.02, "N": 23.36, "O": 30.96}, "how_its_cells_were_made": "The learned potential PET-MAD-S 1.6 cooled 6 melts of about 102 atoms (starting temperature 3600 to 3900 K) at 80 to 85 K/ps, with its pressure corrected to DFT's, to 45% of their starting temperature, and then to 300 K in a few ps. VASP, in r²SCAN+rVV10 without spin, then relaxed each glass's atoms and volume at 0 K. Springs kept the hot anions from pairing. So fast a quench leaves more disorder than a real glass has, and the composition may really crystallise or unmix.", "cell": "Number 5 of 6. One cell's values scatter about the glass's.", "atoms_in_the_cell": {"Al": 39, "Ba": 6, "N": 23, "O": 30}, "structure": {"method": "A learned potential's quench, last relaxed in r²SCAN+rVV10 by our DFT code.", "cubic_cell_side_angstrom": 10.682, "positions_angstrom": {"Al": [[7.94, 5.37, 1.34], [3.73, 5.81, 8.05], [7.24, 9.21, 3.09], [9.17, 2.82, 0.54], [6.92, 1.45, 3.4], [6.15, 4.22, 3.41], [4.55, 10.59, 2.04], [9.79, 4.79, 6.75], [2.7, 1.23, 8.8], [10.3, 8.71, 2.44], [0.93, 2.93, 2.79], [6.55, 5.7, 7.75], [10.31, 1.68, 5.47], [1.75, 4.46, 0.09], [8.27, 6.18, 4.19], [7.14, 8.36, 8.54], [8.79, 3.2, 3.32], [7.44, 2.81, 6.26], [9.26, 0.44, 2.93], [0.13, 5.61, 2.42], [2.86, 0.0, 6.02], [4.92, 1.14, 7.16], [4.52, 8.77, 4.09], [1.96, 9.74, 0.55], [9.08, 8.51, 0.35], [10.64, 9.88, 5.34], [1.09, 7.43, 10.57], [7.65, 10.57, 6.0], [3.7, 8.78, 8.68], [0.58, 1.86, 10.23], [9.16, 5.89, 9.54], [9.97, 2.72, 8.29], [1.25, 6.35, 8.14], [1.85, 0.09, 3.57], [4.0, 2.25, 3.96], [4.94, 5.77, 5.18], [3.02, 1.86, 1.04], [6.66, 8.09, 5.73], [9.13, 7.53, 7.0]], "Ba": [[2.18, 3.34, 6.36], [5.62, 3.44, 10.04], [4.34, 6.9, 1.14], [7.07, 0.38, 10.48], [1.73, 6.93, 4.87], [10.63, 9.99, 8.51]], "N": [[7.77, 0.02, 4.09], [2.48, 1.85, 2.93], [1.09, 2.16, 8.45], [9.42, 1.72, 9.77], [5.47, 9.11, 2.49], [7.95, 6.67, 8.36], [0.25, 8.88, 0.7], [10.62, 7.11, 9.09], [8.17, 1.95, 1.92], [10.2, 2.1, 3.69], [1.23, 0.62, 5.56], [3.43, 10.45, 7.75], [0.13, 10.04, 3.51], [6.71, 1.21, 6.89], [2.01, 0.77, 10.54], [7.24, 2.99, 4.34], [2.7, 8.42, 10.21], [8.6, 9.43, 1.87], [1.24, 5.96, 0.97], [9.46, 2.99, 6.47], [7.82, 8.88, 6.87], [8.95, 5.02, 2.84], [0.4, 3.13, 0.92]], "O": [[5.84, 6.73, 6.47], [4.51, 3.95, 4.03], [4.59, 1.03, 0.69], [2.81, 10.01, 2.11], [5.19, 1.22, 3.17], [9.43, 0.26, 6.13], [9.79, 4.51, 8.52], [10.59, 8.41, 6.29], [8.58, 6.8, 0.48], [8.4, 4.35, 10.67], [3.2, 3.52, 0.47], [8.31, 9.17, 9.62], [2.31, 5.16, 9.04], [9.0, 6.09, 5.83], [0.74, 5.48, 6.7], [1.06, 4.55, 3.51], [3.82, 5.17, 6.42], [10.43, 7.16, 3.21], [7.63, 7.84, 4.19], [5.19, 5.67, 8.96], [4.2, 7.03, 4.14], [2.99, 9.62, 4.58], [2.83, 7.34, 7.72], [5.54, 9.33, 5.37], [6.84, 4.09, 7.28], [6.56, 5.58, 4.38], [5.48, 8.69, 8.99], [4.12, 2.23, 8.33], [3.95, 1.45, 5.6], [6.27, 4.87, 1.74]]}}, "density": {"method": "The volume that VASP's r²SCAN+rVV10 gave after the learned potential's quench.", "known_error": "It was 4% from the measured density (root mean square) in 45 oxide glasses and dense films.", "g_per_cm3": 3.65}, "thermal_conductivity": {"method": "Calculated by the harmonic theory of Allen and Feldman, in r²SCAN+rVV10 without spin, by our plane-wave PAW DFT code. That relaxed the cell's atoms again at its volume, to 0.003 eV/Å, and found its force constants by perturbation theory, at 500 eV and Γ. They were interpolated to 4×4×4 wavevectors, with the long-ranged forces of the Born charges. A mode's diffusivity sums its couplings to the others by the heat flux, and we gave that sum's delta function a Gaussian's standard deviation of 1.5 meV, which is four spacings of the lower half of the modes. The modes have Bose–Einstein statistics, and the structure is frozen at every temperature. Anharmonicity, the long free paths of sound waves, any electrons' heat and a film's interfaces are left out.", "known_error": "It usually reads low, and it failed its check on films. For about 55 bulk oxide glasses at room temperature, it gave a median 0.8 of the measured value, and 0.65 to 1.1 for eight in ten. About a quarter of those were measured as diffusivities, which we multiplied by our own heat capacities. For 19 oxide and nitride films the median was 0.8 too, but that range was 0.5 to 1.6, and it predicted the changes between one laboratory's films no better than assuming none. In–Zn and In–Ga–Zn oxides read 0.45 to 0.75, and no oxide of Hf or Zr could be checked. Other temperatures are nearly unchecked, and the cold values can be much lower still, as Si₃N₄'s was at 100 K.", "at_300_k_w_per_m_k": 1.1, "along_x_y_and_z_at_300_k_w_per_m_k": [1.1, 1.17, 1.02], "by_temperature_w_per_m_k": {"100 K": 0.419, "150 K": 0.665, "200 K": 0.853, "250 K": 0.993, "300 K": 1.1, "400 K": 1.23, "500 K": 1.3, "600 K": 1.35}}, "dielectric_response": {"method": "Perturbation theory in r²SCAN+rVV10 by our DFT code, on a shifted 2×2×2 mesh, with the ions' part from the harmonic modes at Γ. One soft mode can dominate that part in a cell.", "known_error": "These weren't themselves checked against measurements. In 356 oxide cells both constants were a median 2% above those of a method in VASP, whose static constant erred by about 25% against measured oxides. That one was 1.6 to 1.8 times too high for five of nine films with much La or Zr, and only 0.4 to 0.6 of the four highest measured constants, those of Nb₂O₅, SrTa₂O₆, LaLuO₃ and a bismuth borate.", "electronic_dielectric_constant": 3.59, "static_dielectric_constant": 11.4, "mean_born_charges_e": {"Al": 2.57, "Ba": 2.73, "N": -2.35, "O": -2.07}}, "run_times": ["r²SCAN+rVV10 relaxation, perturbation theory with a field and Allen–Feldman sums in our DFT code (98 atoms): 430 s on 16 vCPUs (AMD EPYC)."]}